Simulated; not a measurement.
{"reaction": "GeH3(OiPr) → GeH2(OiPr) + H", "what": "Loss of H from isopropoxygermane as a radical, in the gas", "ligands": {"OiPr": "isopropoxo"}, "about": "Each species is calculated as one uncharged molecule in vacuum, in its lowest form found, whatever its form in a real solid, liquid or vapour. Molecules are chosen to fill series, and some have never been made.", "series": ["Loss of H from MH3(OiPr) as a radical, in the gas", "Loss of X from Ge(OiPr)X3 as a radical, in the gas", "Loss of H from GeH3Z as a radical, in the gas"], "method": {"program": "The DFT code, in Gaussian basis sets, with all electrons and scalar relativity (X2C).", "structures": "Shapes, conformers and spins were searched with the learned potential OrbMol-v2. The lowest few of each spin were then relaxed in PBE0-D3(BJ), which also gave the harmonic vibrations. That used x2c-TZVPPall on C and H, and the energies' basis on other atoms.", "energies": "Single points on those structures, each with a search for lower electronic states, in x2c-TZVPPall (quadruple zeta from K on) with added diffuse functions, and with no counterpoise correction. Open shells are unrestricted, and so is a singlet where that lowers it. Each species has the spin that is lowest in ωB97M-V, which is the main method. ωB97M(2) is a double hybrid.", "CCSD(T)": "On restricted Hartree–Fock orbitals, in x2c-TZVPPall, plus MP2's change on going to x2c-QZVPPall with added diffuse functions. Hf to Hg instead have cc-pwCVTZ-PP and cc-pwCVQZ-PP, with core potentials. The valence is correlated, with any shells just under it, and the rest is frozen. It isn't extrapolated to a complete basis.", "thermal_terms": "An ideal gas at 1 bar, of rigid rotors with PBE0-D3(BJ)'s unscaled harmonic vibrations. The entropy of modes under about 100 cm⁻¹ is damped by Grimme's formula. Only one conformer counts, so entropies and free energies of floppy molecules are rough. All the methods share these terms, and the spin–orbit shift.", "charges_and_bond_orders": "Intrinsic charges and spin populations come from the DFT code's own form of intrinsic atomic orbitals, and bond orders are Wiberg–Mayer indices in similar orbitals.", "spin_orbit_coupling": "Only degenerate radicals' first-order lowering is counted, from their PBE0 orbitals, or for a free atom from the DFT code's built-in PBE atom."}, "check_against_measurements": "On 36 measured main-group bond enthalpies (nearly all to H, halogens or alkyls, and none of them to Ga or In), ωB97M-V is off by a mean of 10 kJ/mol (3.1%), and passes the marks that were set beforehand. Its changes between like molecules are 18% off, and 40 of the 40 clear ones have the right sign. The other methods' mean errors are PBE0-D3(BJ) 4.7% on 39, r²SCAN-D4 5.4% on 39, ωB97M(2) 3.3%, CCSD(T) 3.3% on 38. Cases that the two ωB97M functionals were probably fitted to don't count for those.", "check_of_the_search": "Of 139 random reactions that were searched again, with 2.5 times the effort and other random starts, 0 of 263 species and 2 of 32 saddles came out over 4 kJ/mol lower. The largest fall in a barrier was 41 kJ/mol (13%). The reaction enthalpies moved by a mean of 0.1 kJ/mol (0.04%). That leaves out 1 whose repeat hadn't ended.", "products_less_reactants": {"enthalpy_at_298_K_kJ_per_mol": {"ωB97M-V": 341.1, "PBE0-D3(BJ)": 330.1, "r²SCAN-D4": 330.0, "ωB97M(2)": 346.5, "CCSD(T)": 349.6}, "agreement": "The 5 values agree on its sign. They span 20 kJ/mol, or 6% of ωB97M-V's.", "its_parts_kJ_per_mol": {"ωB97M-V electronic energy": 359.8, "spin–orbit shift": 0.0, "PBE0-D3(BJ) zero-point energy": -24.4, "heating to 298 K": 5.6}, "PBE0-D3(BJ)_entropy_at_298_K_J_per_mol_K": 117, "ωB97M-V_Gibbs_energy_at_1_bar_kJ_per_mol": {"298 K": 306, "500 K": 282, "700 K": 256}, "D3(BJ)_dispersion's_part_of_PBE0's_value_kJ_per_mol": 1.2}, "the_broken_bond_in_PBE0-D3(BJ)": {"ligand": "H", "distances_Å": {"Ge–H": 1.533}, "bond_order": 0.93, "relaxed_force_constant_N_per_m": 263, "ligand's_intrinsic_charge_e": -0.12, "ligand's_Bader_charge_e": -0.35, "electronic_energy_to_part_the_unrelaxed_fragments_kJ_per_mol": 355, "their_relaxation_afterwards_kJ_per_mol": {"the rest": -7, "the ligand": 0}}, "ceilings_on_the_rate": {"method": "A rough ceiling, as no path was searched: the equilibrium constant, times the rate at which the two products would rejoin if every collision of hard spheres 5 Å across did so, and at most kT/h. A barrier to rejoining, a change of spin or the need to line up makes the real rate lower, perhaps by powers of ten. It's the forward rate alone, in the high-pressure limit, so a small molecule at a reactor's pressure can be far slower, and a surface far faster. The rates aren't checked against measurements, and an error of 10 kJ/mol changes one 8-fold at 300 °C. The methods share their entropies, whose error can be tenfold too, and isn't in the spread.", "200 °C": {"log10_of_the_rate_per_s": {"ωB97M-V": -20.9, "PBE0-D3(BJ)": -19.7, "r²SCAN-D4": -19.7, "ωB97M(2)": -21.5, "CCSD(T)": -21.8}, "spread_across_methods_in_powers_of_ten": 2.2, "in_ωB97M-V": {"set_by": "the products' parting", "ΔH_kJ_per_mol": 343, "log10_of_the_prefactor_of_exp(−ΔH/RT)_per_s": 17.0}}, "300 °C": {"log10_of_the_rate_per_s": {"ωB97M-V": -14.3, "PBE0-D3(BJ)": -13.3, "r²SCAN-D4": -13.3, "ωB97M(2)": -14.8, "CCSD(T)": -15.1}, "spread_across_methods_in_powers_of_ten": 1.8, "in_ωB97M-V": {"set_by": "the products' parting", "ΔH_kJ_per_mol": 344, "log10_of_the_prefactor_of_exp(−ΔH/RT)_per_s": 17.1}}, "400 °C": {"log10_of_the_rate_per_s": {"ωB97M-V": -9.7, "PBE0-D3(BJ)": -8.8, "r²SCAN-D4": -8.8, "ωB97M(2)": -10.1, "CCSD(T)": -10.3}, "spread_across_methods_in_powers_of_ten": 1.5, "in_ωB97M-V": {"set_by": "the products' parting", "ΔH_kJ_per_mol": 345, "log10_of_the_prefactor_of_exp(−ΔH/RT)_per_s": 17.1}}}, "species": [{"species": "GeH3(OiPr)", "name": "isopropoxygermane", "formula": "C3H10GeO", "spin": "singlet", "starts_relaxed": {"by the learned potential": 24, "by DFT, until clearly higher": 3}, "in_PBE0-D3(BJ)": {"bonds_to_the_centre": [{"ligand": "H", "count": 1, "distances_Å": {"Ge–H": 1.522}, "bond_order": 0.96, "relaxed_force_constant_N_per_m": 277, "ligand's_intrinsic_charge_e": -0.08}, {"ligand": "H", "count": 2, "distances_Å": {"Ge–H": 1.533}, "bond_order": 0.93, "relaxed_force_constant_N_per_m": 263, "ligand's_intrinsic_charge_e": -0.12}, {"ligand": "OiPr", "count": 1, "distances_Å": {"Ge–O": 1.775}, "bond_order": 0.8, "relaxed_force_constant_N_per_m": 380, "ligand's_intrinsic_charge_e": -0.43}], "angles_degrees": {"H–Ge–H": [110, 111, 112], "H–Ge–O": [105, 108, 111]}, "centre's_charge_e": {"intrinsic": 0.74, "Bader": 1.68}, "dipole_moment_D": 1.1, "highest_filled_level_eV": -7.65, "orbital_gap_eV": 7.44, "zero_point_energy_kJ_per_mol": 318.8, "entropy_at_298_K_J_per_mol_K": 367, "strongest_harmonic_infrared_bands_[cm⁻¹,km/mol]": [[842, 203], [1016, 64], [1164, 105], [2130, 213], [2184, 106]], "atoms_Å": "Ge 0.000 0.000 0.000; H -0.149 -1.448 0.444; H -1.341 0.633 -0.391; H 0.992 0.121 -1.161; C 1.587 2.905 0.607; C 0.537 2.263 1.495; C 0.706 2.659 2.946; O 0.609 0.847 1.436; H 1.451 2.626 -0.440; H 2.584 2.585 0.918; H 1.535 3.994 0.672; H -0.458 2.590 1.156; H -0.058 2.184 3.562; H 0.627 3.742 3.063; H 1.685 2.341 3.308"}}, {"species": "GeH2(OiPr)", "name": "dihydrido(isopropoxo)germanium", "formula": "C3H9GeO", "spin": "doublet", "⟨S²⟩_in_ωB97M-V": 0.752, "starts_relaxed": {"by the learned potential": 32, "by DFT, until clearly higher": 3}, "in_PBE0-D3(BJ)": {"bonds_to_the_centre": [{"ligand": "H", "count": 1, "distances_Å": {"Ge–H": 1.551}, "bond_order": 0.93, "relaxed_force_constant_N_per_m": 235, "ligand's_intrinsic_charge_e": -0.1}, {"ligand": "H", "count": 1, "distances_Å": {"Ge–H": 1.54}, "bond_order": 0.96, "relaxed_force_constant_N_per_m": 249, "ligand's_intrinsic_charge_e": -0.07}, {"ligand": "OiPr", "count": 1, "distances_Å": {"Ge–O": 1.778}, "bond_order": 0.91, "relaxed_force_constant_N_per_m": 370, "ligand's_intrinsic_charge_e": -0.38}], "angles_degrees": {"H–Ge–H": [113], "H–Ge–O": [104, 107]}, "centre's_charge_e": {"intrinsic": 0.56, "Bader": 1.26}, "centre's_intrinsic_spin_population": 0.77, "dipole_moment_D": 1.09, "highest_filled_level_eV": -5.96, "orbital_gap_eV": 3.28, "zero_point_energy_kJ_per_mol": 294.5, "entropy_at_298_K_J_per_mol_K": 369, "strongest_harmonic_infrared_bands_[cm⁻¹,km/mol]": [[815, 75], [1010, 91], [1159, 118], [1999, 105], [2082, 170]], "atoms_Å": "Ge 0.000 0.000 0.000; H 1.303 -0.165 -0.826; H -0.246 1.458 0.430; C -1.534 -2.748 -1.267; C -1.284 -1.441 -1.995; C -2.301 -1.194 -3.089; O -1.356 -0.344 -1.097; H -2.518 -2.728 -0.793; H -1.497 -3.591 -1.959; H -0.784 -2.912 -0.490; H -0.280 -1.473 -2.446; H -3.304 -1.149 -2.661; H -2.099 -0.249 -3.593; H -2.273 -1.997 -3.828"}}, {"species": "H", "name": "hydrogen atom", "formula": "H", "smiles": "[H]", "spin": "doublet", "⟨S²⟩_in_ωB97M-V": 0.75}], "run_times": ["search over shapes, conformers and spins, with the learned potential OrbMol-v2, 2 runs (14 to 15 atoms): 70 to 73 s each on 4 vCPUs (AMD EPYC).", "PBE0-D3(BJ) relaxations and vibrations, in the DFT code, 3 runs (1 to 15 atoms): 4 to 262 s each on 4 vCPUs (AMD EPYC, Intel Xeon).", "single points in four functionals, with PBE0's charges and bond orders, in the DFT code, 3 runs (1 to 15 atoms): 7 to 108 s each on 4 vCPUs (AMD EPYC, Intel Xeon).", "CCSD(T) in a triple-zeta basis, and MP2 in a quadruple-zeta one, in the DFT code, 2 runs (14 to 15 atoms): 76 to 298 s each on 16 vCPUs (AMD EPYC).", "CCSD(T) in a triple-zeta basis, and MP2 in a quadruple-zeta one, in the DFT code (1 atoms): 2 s on 4 vCPUs (AMD EPYC).", "PBE0-D3(BJ) single points of the two unrelaxed fragments, in the DFT code (14 atoms): 10 s on 4 vCPUs (AMD EPYC)."]}